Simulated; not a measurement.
{"formula": "NbPdPt", "space_group": "Pmmm", "property": "Bader charges", "method": {"name": "r²SCAN, with Bader's analysis of the density", "program": "our DFT code", "known_error": "In our tests on over 100 crystals, our DFT code's and VASP's mean charges of an element differed by 0.01 e in the median, and by about 0.3 e at most, in perchlorates, where our DFT code's match a calculation with all the electrons."}, "notes": ["Sites are numbered by element in the order of the structure's list, and are given only where an element's atoms differ by 0.05 e or more.", "A Bader charge is not an oxidation state: in a salt it's usually smaller, and in an alloy it also counts how the atoms share the space.", "Our own script averages the atoms' charges, and gives any maximum of the density on a bond between two like atoms of a non-metal or metalloid to those atoms.", "Electrons between the atoms, as in an electride, count as an atom's unless the density has a maximum there.", "The values leave out spin–orbit coupling."], "caution": "The crystal's structure or ground state is in some doubt; see the notes after the results.", "values": {"mean_charges_e": {"Nb": 1.35, "Pd": -0.51, "Pt": -0.84}, "charges_of_unlike_sites_e": {"Nb1": 1.41, "Nb2": 1.29}, "mean_basin_volumes_Å3": {"Nb": 12.9, "Pd": 15.9, "Pt": 18.3}}, "structure": {"cell": {"a": 2.821, "b": 3.946, "c": 8.458}, "sites": [["Nb", "1a", 0, 0, 0], ["Nb", "1h", 0.5, 0.5, 0.5], ["Pd", "2q", 0, 0, 0.3364], ["Pt", "2t", 0.5, 0.5, 0.1675]], "relaxed_in": "r²SCAN", "starting_structure": "a calculated one from the Open Quantum Materials Database"}, "ground_state": {"method": "r²SCAN", "program": "our DFT code", "energy_above_hull_meV_per_atom": 32, "magnetic_order": "none"}, "notes_on_the_results": {"notes": ["The remaining notes are on the crystal's structure and ground state.", "The crystal lies 32 meV per atom above another structure of this formula, one from OQMD in space group Cmcm."]}, "run_times": {"this_property": ["Our DFT code, r²SCAN single point with Bader charges (6 atoms, 936 k-points): 35 s on 4 vCPUs (Intel Xeon)."]}}